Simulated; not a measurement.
{"formula": "AgBiPdSe3", "space_group": "P2_12_12_1", "property": "refractive index and optical absorption", "method": {"name": "r²SCAN+rVV10 by independent particles, moved to HSE06's gap, without excitons, local fields, phonons or spin–orbit coupling", "program": "dft", "known_error": "In our tests on 54 crystals with direct gaps over 1.2 eV, it missed the refractive index measured below the gap by 3% on average, while Abbe numbers were about a quarter too high, and absorption near the edge was often only half the measured."}, "notes": ["If p, d or f levels of Bi form a band edge, spin–orbit coupling mixes them, which can brighten a weak or forbidden transition, though not one that parity forbids.", "The onsets share the error of HSE06's gap. In our tests on nine compounds of Pd, Pt or Ir without moments, none an oxide, fluoride or chloride, HSE06 missed the measured gap by 0.3 eV on average, either way.", "Coordinates of k are in the reciprocal axes of the conventional cell.", "The remaining notes are on the crystal's structure and ground state.", "r²SCAN+rVV10 puts Cu's and Ag's filled d levels too high, so such a compound's gap is typically 0.6 to 1.1 eV too narrow, and can close.", "With spin–orbit coupling a gap in r²SCAN+rVV10 is usually too narrow, so it needn't be nearer the real one than the gap without."], "caution": "Some of these results are doubtful; see the notes after them.", "values": {"refractive_index_at_long_wavelengths": 4.11, "electronic_permittivity": 16.9, "refractive_index_at_589_nm": 4.29, "refractive_index_at_589_nm_by_polarisation": {"along a": 3.89, "along b": 3.98, "along c": 4.95}, "birefringence_at_long_wavelengths": 0.476, "birefringence_at_589_nm": 1.058, "abbe_number": null, "onset_of_direct_absorption_at_1_per_μm_eV": 1.27, "onset_above_band_gap_eV": 0.23, "onset_of_direct_absorption_at_10_per_μm_eV": 1.45, "direct_absorption_at_589_nm_per_μm": 40, "efficiency_of_an_ideal_solar_cell_0.5_μm_thick_by_direct_absorption_percent": 25.7}, "structure": {"cell": {"a": 4.619, "b": 8.409, "c": 14.531}, "sites": [["Ag", "4a", 0.0409, 0.1836, 0.4483], ["Bi", "4a", 0.1005, 0.1765, 0.126], ["Pd", "4a", 0.0147, 0.595, 0.7432], ["Se", "4a", 0.187, 0.0982, 0.9165], ["Se", "4a", 0.2558, 0.3386, 0.7114], ["Se", "4a", 0.1799, 0.5606, 0.9012]], "relaxed_in": "r²SCAN+rVV10", "starting_structure": "a calculated one from the Open Quantum Materials Database"}, "ground_state": {"method": "r²SCAN+rVV10", "program": "dft", "energy_above_hull_meV_per_atom": 31, "magnetic_order": "none"}, "notes_on_the_results": {"notes": ["Every transition is moved up by 0.42 eV, which makes the least direct gap 1.15 eV, as in HSE06. The band gap in HSE06 is 1.04 eV, and without phonons nothing is absorbed between the two.", "The transition across r²SCAN+rVV10's least direct gap, at a point near k = (0.38, 0, 0), is weak: its Kane energy 2|p|²/m is 0.05 eV, as a mean over polarisations (0.14 along a, 0.00 along b and 0.00 along c). The first transition at that point whose mean Kane energy is 1 eV or more lies 0.15 eV higher.", "The polarisations' onsets lie close together: their spread, from where one reaches 1 per μm to where all do, is 0.03 eV.", "Up to 8 eV, the mean ε₂, smoothed by 0.1 eV, has peaks of 19 at 1.8 eV and 21 at 2.6 eV.", "Light of 589 nm lies above the direct gap, so the index there is the real part of a complex one, which we haven't tested and which can change fast with the wavelength. The mean index rises by 0.0631 from 656 to 486 nm, for an Abbe number of 52.0, which doesn't count, since the crystal absorbs at or near those wavelengths.", "Sunlight (AM1.5G) offers 46.0 mA/cm² above the band gap of 1.04 eV, of which a film 500 nm thick on a mirror, with no reflection at its front, absorbs 37.5 by direct transitions. With only the radiative loss of a perfect absorber with that gap, a film's efficiency would be 25.7%.", "Spin–orbit coupling, which is left out, narrows the least direct gap by 0.16 eV, and may move the onsets by as much.", "The remaining notes are on the crystal's structure and ground state.", "The crystal's relaxation moved far from the starting structure.", "The ground state's band edges weren't searched for again with spin–orbit coupling, so its gap with that may be too wide."]}, "run_times": {"this_property": ["HSE06 single point with band energies (24 atoms, 30 k-points, bands at 13 k-points): 2.4 min on 32 vCPUs (Intel Xeon).", "HSE06 single point (24 atoms, 30 k-points): 84 s on 32 vCPUs (Intel Xeon).", "r²SCAN+rVV10 single point with independent-particle optics (24 atoms, 60 k-points, 30-point k-mesh for the optics, 324 bands, k·p interpolation between the k-points): 59 s on 16 vCPUs (AMD EPYC).", "r²SCAN+rVV10 single point with independent-particle optics (24 atoms, 60 k-points, 1 k-point for the optics, 55 empty bands): 37 s on 16 vCPUs (AMD EPYC).", "Together these used 2.5 vCPU-hours."]}}